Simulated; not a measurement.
{"formula": "LaCoP", "space_group": "I4_1md", "property": "optical response and colour of a metal", "method": {"name": "r²SCAN", "program": "dft", "known_error": "In our tests on 21 metals, its reflectance near 633 nm missed the measured one by 4 percentage points in the median, but by 19 to 28 in copper, TiN and AuAl₂, and in an earlier test by 38 in VN."}, "notes": ["The spectrum is that of independent particles, without local fields or spin–orbit coupling. The free electrons' damping isn't calculated, but taken as 0.1 eV. The transitions between bands are smeared by 0.1 eV, and their lifetimes, which would smooth peaks and dips, are left out.", "A reflectance is a flat surface's at normal incidence, and the colour is that of its mirror reflection in daylight. They and ε are means over polarisations. The film is free-standing and has that mean ε, and the sunlight is AM1.5G. The sphere is far smaller than the wavelength, and a value for a range is a mean over photon energy.", "These are the figures of the magnetic order that is given, and can change much with that order. The plasma energy and colour can be far off if the moments are false. r²SCAN misplaces the f levels of La, so the transitions from or to them are unreliable.", "The remaining notes are on the crystal's structure and ground state.", "r²SCAN puts the magnetic metals Cr, Fe and Co too low in energy beside many of their compounds, so one that has been made can seem unstable, most of all where that element is among its competing phases.", "r²SCAN can give a metal moments that are too large, or that the real one lacks, and can choose the wrong order."], "caution": "Some of these results are doubtful; see the notes after them.", "structure": {"cell": {"a": 4.084, "c": 14.12}, "sites": [["La", "4a", 0, 0, 0], ["Co", "4a", 0, 0, 0.4174], ["P", "4a", 0, 0, 0.5804]], "relaxed_in": "r²SCAN", "starting_structure": "a calculated one from the Alexandria database"}, "values": {"unscreened_plasma_energy_of_free_electrons_eV": null, "polarisation_of_plasmon_and_onset": "none, as they are those of the mean ε", "lowest_plasmon_eV": null, "interband_onset_eV": null, "reflectance_percent": {"450 nm": 39, "550 nm": 42, "633 nm": 47, "650 nm": 48}, "permittivity_at_633_nm": {"ε1": 3.6, "ε2": 16}, "interband_ε2": {"0.5 eV": 13, "0.75 eV": 20, "1 eV": 18, "1.25 eV": 23, "1.5 eV": 26, "2 eV": 16, "3 eV": 11, "5 eV": 8.9}, "colour_CIELAB": {"L*": 71, "a*": 4, "b*": 5, "C*": 6}, "sunlight_absorbed_by_an_opaque_piece_percent": 53, "daylight_through_a_10_nm_film_percent": 33, "width_of_hyperbolic_range_eV": 0.0, "absorption_of_a_small_sphere_in_water_um2_per_um3": {"400 to 700 nm": 15, "700 to 1350 nm": 4.1}, "mean_interband_ε2_from_800_to_2500_nm": 20}, "ground_state": {"method": "r²SCAN", "program": "dft", "energy_above_hull_meV_per_atom": 195, "magnetic_order": "ferromagnetic"}, "notes_on_the_results": {"notes": ["In this method it is a semimetal, whose few free carriers depend on how the Fermi level is smeared. Their plasma energy comes out about 0.9 eV (0.6 across c and 1.2 along c), which is too rough to count as a value, and the plasmon gets none either.", "Up to 8 eV, the mean ε₂ of the transitions between bands has a local peak of 26 at 1.4 eV. It is already over 1 at 0.3 eV, the lowest energy that is looked at, so no onset is given.", "At 633 nm, depending on the polarisation, it reflects 46% across c and 48% along c, a contrast of 2 points.", "The absorption of a small sphere of it in water has no strong, clear peak between 0.5 and 5 eV, but rises to 42 μm² per μm³ by 5 eV. The sphere's plasmon needs ε₁ near −3.5 and a small ε₂.", "From 5.75 eV to 5.90 eV, ε₁ is negative for one polarisation and positive for another, and that is the widest of several such stretches. But to count as hyperbolic it has to be larger in size than ε₂ in both, and no such range is 0.05 eV wide. Within that stretch it comes nearest at 5.89 eV, where ε is −0.26 + 8.9i across c and 0.33 + 11i along c."]}, "run_times": {"this_property": ["r²SCAN single point with independent-particle optics (6 atoms, 800 k-points, 400-point k-mesh for the optics, 104 bands, k·p interpolation between the k-points, spin-polarised): 2.9 min on 4 vCPUs (Intel Xeon)."]}}